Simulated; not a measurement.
{"material": "amorphous SiO₂/largely crystalline HfO₂ with an oxide layer of 75% Dy and 25% Gd", "family": "dipole layers between amorphous silica and largely crystalline hafnia", "design": {"dopant": "Gd", "codopant": "Dy", "share": 75}, "added_cations_1e14_per_cm2": {"Dy": 5.44, "Gd": 1.81}, "method": "Learned potentials made this structure. NEP89 quenched the two films, and PET-MAD relaxed them, and then, with every mass set to 25 u, melted the middle of the stack at 5000 K, held it at 3200 K for 4.5 ps, cooled it to 1400 K in 9 ps and then to 100 K, and relaxed it. r²SCAN in VASP at 420 eV (PAW, Γ point, dipole correction) then relaxed it for up to 12 steps, towards 0.12 eV/Å. Atoms tagged 0 stayed where the potentials put them, and those tagged 2 moved as one body. A threshold shift is the vacuum step of a blank, which is the same stack with a layer of HfO₂, less this stack's. The learned potential is poor for open 4f shells, so it melted Y in place of Dy, and only the DFT relaxation tells the two apart. There Dy is trivalent, with its 4f electrons held in the core, so their levels are left out of the gap. The learned potential is poor for open 4f shells, so it melted Y in place of Gd, and only the DFT relaxation tells the two apart. There Gd is trivalent, with its 4f electrons held in the core, so their levels are left out of the gap. Our DFT code has no PAW file of Eu, Gd or Yb with 4f in the core, so VASP calculated these cells. The undoped ones are our DFT code's.", "check_against_measurements": "This method missed its check: for six elements, differences between mean shifts were 0.32 V off, where 0.25 was allowed and predicting no change gives 0.44. That supports a large change's direction, and not its size. The other quantities are unchecked. Measured with Dy alone, in other stacks: about −0.25 V from a 1 nm cap, of which an unknown share reached the interface (Van Elshocht et al., Journal of Vacuum Science and Technology B 27, 209, 2009). Measured with Gd alone, in other stacks: about −0.35 V from a cap of unknown dose, though +0.11 V without the gate's silicon overlayer (Caraveo-Frescas et al., Applied Physics Letters, 2012).", "limits": "There is no silicon channel, gate metal or fixed charge, and the layer was put at the interface by hand. The potentials have no explicit long-range electrostatics. PET-MAD's energies favour large dipoles more than r²SCAN's do, so it probably exaggerates differences between layers. The slab's free faces can set its gap. The melt's height is fixed by an assumed volume for each oxide, which the added thickness mostly repeats.", "note": "This is one small glass. Its step scatters from glass to glass by 0.6 to 1.2 V, depending on the layer, so only the mean of many is a prediction. A state's shares are of its weight inside VASP's PAW spheres, and another division would give other shares.", "caution": "Some of these results are doubtful; see the notes after them.", "zero_of_the_shifts": "The blank only adds HfO₂ to HfO₂, which should shift nothing, yet its vacuum step lies 0.26 ± 0.05 V from that of the stack with no layer, for an unknown cause. So the zero of these shifts is unsure by about that much, and those from the blank were mostly more negative than the measured ones.", "threshold_shift_of_all_cells_V": {"mean": -0.451, "standard_error": 0.075, "cells": 128, "mean_from_the_stack_with_no_layer": -0.186}, "r2SCAN": {"vacuum_step_hafnia_less_silica_eV": -1.647, "slab_gap_eV": 4.134, "highest_filled_state_shares": {"O": 0.95, "Si": 0.01, "Hf": 0.01, "Dy": 0.03, "Gd": 0.0}, "lowest_empty_state_shares": {"O": 0.15, "Si": 0.0, "Hf": 0.85, "Dy": 0.0, "Gd": 0.0}, "threshold_shift_V": 0.358, "largest_force_left_eV_per_angstrom": 0.264, "dopants": {"Dy": {"effective_coordination_number": 5.28, "oxygen_bond_angstrom": 2.274, "share_of_its_oxygens_on_Si": 0.48, "share_of_its_oxygens_on_Hf": 0.59}, "Gd": {"effective_coordination_number": 5.57, "oxygen_bond_angstrom": 2.359, "share_of_its_oxygens_on_Si": 0.42, "share_of_its_oxygens_on_Hf": 0.5}}, "Si_O_Si_bridges": 41, "oxygens_on_one_Si": 14, "O_O_bonds": 0}, "structure_from_the_learned_potentials": {"cell_angstrom": [10.5, 10.5, 29.0], "elements": "O O O Si O Si Si Si Si O O O Si O O Si O O Si O Si O O Si O Si O Si O Si O O O O O Si O O Si O Si O O O O O O Si O O O O O O O Si O Si Si Si Si O Si O O O O O Si O O O O Hf O Hf Hf O O O O O O O O O Hf Hf O O O Hf O Hf O O O O Hf O Hf O O O Hf O Hf Hf O O O O Hf Hf Hf O Hf Hf O Hf O O O Hf Hf Hf O O O Hf O Hf O O O O O O O O Hf O O O Dy Dy O O O O O Dy O O O O Dy O Dy Gd Dy Gd O O", "tags": "10100111100101111100001100001000111111010101001000010001111010110101010022122122122221112121112222212211211121221221111211112212122111212111122211111111111111111111", "positions_angstrom": [[3.33, 5.42, 9.843], [8.64, 5.703, 7.572], [2.159, 9.794, 9.229], [5.654, 4.928, 6.762], [6.681, 10.021, 8.871], [6.086, 1.015, 9.197], [0.781, 2.628, 10.901], [4.324, 6.398, 10.722], [1.863, 4.923, 9.277], [6.353, 4.644, 8.208], [8.553, 8.902, 7.453], [1.174, 2.572, 12.461], [1.719, 0.686, 8.553], [7.276, 1.763, 10.034], [8.862, 6.401, 11.542], [8.679, 1.152, 10.601], [10.309, 10.258, 14.112], [6.615, 4.911, 15.224], [2.967, 1.622, 5.984], [2.766, 3.223, 5.673], [8.082, 9.222, 8.951], [2.188, 3.916, 8.041], [8.494, 7.951, 9.81], [8.242, 4.723, 14.991], [8.873, 7.211, 5.425], [7.969, 4.474, 8.419], [9.904, 9.843, 5.412], [2.728, 4.519, 6.626], [6.948, 4.72, 12.377], [0.227, 0.651, 5.954], [0.451, 7.987, 6.794], [4.494, 1.259, 5.49], [5.968, 6.328, 10.586], [0.782, 7.833, 10.311], [8.109, 4.634, 9.981], [2.264, 8.228, 9.516], [1.544, 1.679, 9.821], [7.74, 9.458, 13.925], [8.563, 2.838, 6.031], [8.384, 3.239, 14.321], [8.208, 5.837, 6.001], [9.052, 10.393, 9.64], [2.876, 1.287, 7.578], [4.275, 3.0, 12.06], [8.455, 3.114, 7.644], [5.592, 3.574, 5.896], [4.055, 6.193, 17.657], [9.53, 8.482, 6.24], [0.432, 0.506, 7.569], [6.58, 5.996, 5.954], [1.726, 0.815, 5.291], [3.576, 7.852, 10.432], [4.114, 5.325, 6.888], [0.811, 6.047, 8.58], [7.326, 1.817, 5.615], [9.689, 7.691, 10.925], [3.235, 0.494, 12.284], [9.035, 9.88, 13.103], [3.325, 6.975, 13.52], [1.43, 6.865, 7.328], [4.477, 1.388, 11.813], [1.761, 5.754, 6.177], [7.452, 5.582, 11.15], [1.12, 4.198, 10.499], [8.563, 4.352, 5.345], [3.982, 6.047, 12.302], [5.712, 1.647, 7.729], [4.844, 1.03, 10.231], [5.797, 2.002, 6.158], [8.645, 0.644, 12.142], [2.737, 7.598, 7.959], [9.898, 2.016, 5.65], [8.227, 2.928, 21.895], [9.7, 9.927, 23.28], [1.435, 3.115, 17.795], [9.702, 2.928, 23.28], [1.863, 8.177, 22.177], [1.778, 8.164, 20.002], [0.496, 4.676, 23.647], [2.976, 6.427, 21.892], [8.919, 4.397, 16.491], [5.697, 6.429, 21.698], [8.555, 1.179, 23.708], [3.304, 4.678, 23.706], [8.225, 6.431, 21.896], [1.395, 4.68, 19.948], [2.754, 4.67, 18.307], [0.365, 6.667, 19.562], [0.496, 8.178, 23.65], [9.758, 0.884, 19.502], [5.696, 9.928, 21.699], [5.674, 9.946, 19.583], [9.162, 3.187, 18.986], [7.943, 4.578, 18.288], [0.45, 2.927, 21.692], [5.744, 1.177, 23.655], [2.978, 2.928, 21.891], [8.556, 8.18, 23.709], [4.45, 2.926, 23.282], [1.725, 1.184, 20.101], [7.113, 1.179, 22.184], [3.303, 1.178, 23.705], [6.636, 6.232, 17.861], [1.534, 1.234, 15.475], [7.115, 4.678, 22.182], [3.832, 8.503, 13.534], [5.404, 6.456, 19.543], [0.644, 9.938, 19.635], [0.447, 9.926, 21.693], [4.181, 4.697, 19.772], [0.448, 6.428, 21.693], [8.556, 4.68, 23.707], [5.386, 6.272, 16.084], [7.111, 8.179, 22.185], [1.865, 4.676, 22.177], [4.101, 0.298, 15.516], [0.508, 2.698, 19.541], [0.091, 9.881, 16.155], [6.76, 4.717, 20.004], [4.447, 9.927, 23.283], [6.819, 8.04, 20.035], [9.58, 8.258, 16.464], [9.796, 8.449, 19.371], [8.156, 1.32, 18.373], [1.864, 1.178, 22.176], [9.701, 6.428, 23.279], [4.49, 8.36, 19.059], [5.745, 4.677, 23.652], [6.758, 2.832, 17.996], [4.448, 6.426, 23.282], [5.699, 2.927, 21.698], [3.299, 1.965, 16.184], [4.052, 3.182, 17.721], [3.961, 3.11, 14.775], [3.303, 8.178, 23.704], [4.502, 1.0, 19.237], [0.495, 1.178, 23.647], [5.77, 8.111, 15.896], [9.157, 6.056, 18.823], [6.907, 1.255, 20.094], [5.315, 2.816, 19.46], [2.975, 9.928, 21.892], [8.224, 9.929, 21.896], [5.743, 8.178, 23.657], [2.243, 10.172, 13.9], [5.643, 9.679, 14.282], [1.382, 9.925, 17.79], [9.052, 5.983, 14.474], [7.115, 10.062, 18.128], [1.755, 6.612, 13.434], [9.728, 8.758, 12.137], [8.094, 8.027, 18.042], [1.674, 8.598, 15.572], [9.386, 0.995, 16.75], [3.858, 6.137, 14.822], [1.455, 6.388, 17.825], [10.31, 2.724, 15.443], [1.166, 4.338, 15.031], [0.469, 6.476, 15.245], [2.804, 8.224, 17.568], [6.066, 3.201, 13.51], [2.554, 4.074, 13.268], [5.722, 1.051, 12.879], [9.724, 2.365, 10.579]]}, "structure_after_r2SCAN": {"cell_angstrom": [10.5, 10.5, 29.0], "elements": "O O O Si O Si Si Si Si O O O Si O O Si O O Si O Si O O Si O Si O Si O Si O O O O O Si O O Si O Si O O O O O O Si O O O O O O O Si O Si Si Si Si O Si O O O O O Si O O O O Hf O Hf Hf O O O O O O O O O Hf Hf O O O Hf O Hf O O O O Hf O Hf O O O Hf O Hf Hf O O O O Hf Hf Hf O Hf Hf O Hf O O O Hf Hf Hf O O O Hf O Hf O O O O O O O O Hf O O O Dy Dy O O O O O Dy O O O O Dy O Dy Gd Dy Gd O O", "tags": "10100111100101111100001100001000111111010101001000010001111010110101010022122122122221112121112222212211211121221221111211112212122111212111122211111111111111111111", "positions_angstrom": [[3.341, 5.438, 9.848], [8.64, 5.703, 7.572], [2.147, 9.797, 9.233], [5.654, 4.928, 6.762], [6.681, 10.021, 8.871], [6.058, 0.997, 9.162], [0.706, 2.621, 10.851], [4.363, 6.426, 10.692], [1.883, 4.929, 9.279], [6.353, 4.644, 8.208], [8.553, 8.902, 7.453], [0.953, 2.504, 12.45], [1.719, 0.686, 8.553], [7.212, 1.781, 10.016], [8.874, 6.409, 11.526], [8.644, 1.199, 10.516], [10.338, 10.395, 13.93], [6.614, 4.815, 15.004], [2.967, 1.622, 5.984], [2.766, 3.223, 5.673], [8.082, 9.222, 8.951], [2.188, 3.916, 8.041], [8.51, 7.958, 9.803], [8.24, 4.601, 14.724], [8.873, 7.211, 5.425], [7.969, 4.474, 8.419], [9.904, 9.843, 5.412], [2.728, 4.519, 6.626], [6.841, 4.793, 12.295], [0.227, 0.651, 5.954], [0.451, 7.987, 6.794], [4.494, 1.259, 5.49], [6.001, 6.408, 10.496], [0.805, 7.818, 10.312], [8.128, 4.648, 9.976], [2.275, 8.234, 9.507], [1.504, 1.68, 9.811], [7.769, 9.511, 13.847], [8.563, 2.838, 6.031], [8.287, 3.175, 13.921], [8.208, 5.837, 6.001], [9.042, 10.422, 9.598], [2.876, 1.287, 7.578], [4.219, 2.981, 11.873], [8.455, 3.114, 7.644], [5.592, 3.574, 5.896], [4.275, 6.112, 17.493], [9.53, 8.482, 6.24], [0.432, 0.506, 7.569], [6.58, 5.996, 5.954], [1.726, 0.815, 5.291], [3.59, 7.865, 10.421], [4.114, 5.325, 6.888], [0.811, 6.047, 8.58], [7.326, 1.817, 5.615], [9.712, 7.684, 10.9], [3.083, 0.537, 12.049], [9.043, 9.93, 12.999], [3.334, 6.981, 13.458], [1.43, 6.865, 7.328], [4.387, 1.361, 11.663], [1.761, 5.754, 6.177], [7.448, 5.625, 11.101], [1.203, 4.178, 10.549], [8.563, 4.352, 5.345], [4.09, 6.059, 12.286], [5.712, 1.647, 7.729], [4.773, 0.974, 10.117], [5.797, 2.002, 6.158], [8.662, 0.709, 12.062], [2.737, 7.598, 7.959], [9.898, 2.016, 5.65], [8.394, 2.827, 21.564], [9.868, 9.826, 22.948], [1.797, 2.937, 17.56], [9.869, 2.826, 22.948], [2.03, 8.076, 21.845], [1.953, 8.055, 19.708], [0.663, 4.574, 23.316], [3.143, 6.326, 21.56], [8.94, 4.153, 16.158], [5.864, 6.328, 21.367], [8.722, 1.078, 23.377], [3.471, 4.576, 23.375], [8.392, 6.33, 21.564], [1.566, 4.586, 19.632], [2.979, 4.593, 18.074], [0.569, 6.573, 19.223], [0.663, 8.077, 23.319], [10.0, 0.763, 19.045], [5.863, 9.827, 21.367], [5.856, 9.879, 19.257], [9.362, 3.095, 18.706], [8.151, 4.47, 17.979], [0.617, 2.826, 21.36], [5.911, 1.076, 23.324], [3.145, 2.827, 21.56], [8.723, 8.079, 23.377], [4.617, 2.825, 22.95], [1.899, 1.062, 19.798], [7.28, 1.078, 21.852], [3.47, 1.077, 23.374], [6.825, 6.143, 17.556], [1.594, 1.15, 15.26], [7.282, 4.578, 21.85], [3.861, 8.507, 13.407], [5.591, 6.381, 19.249], [0.859, 9.815, 19.324], [0.614, 9.825, 21.361], [4.366, 4.607, 19.541], [0.615, 6.327, 21.362], [8.724, 4.579, 23.376], [5.508, 6.221, 15.89], [7.278, 8.078, 21.854], [2.032, 4.575, 21.845], [4.119, 0.255, 15.419], [0.708, 2.58, 19.212], [0.199, 9.85, 15.941], [6.948, 4.628, 19.683], [4.614, 9.826, 22.951], [6.994, 7.947, 19.737], [9.683, 8.226, 16.184], [9.996, 8.339, 19.067], [8.34, 1.248, 18.023], [2.031, 1.077, 21.844], [9.868, 6.327, 22.948], [4.687, 8.306, 18.749], [5.912, 4.576, 23.321], [6.953, 2.744, 17.697], [4.615, 6.325, 22.951], [5.866, 2.826, 21.366], [3.29, 1.948, 16.05], [4.308, 3.165, 17.446], [3.888, 3.095, 14.603], [3.47, 8.076, 23.373], [4.697, 0.94, 18.942], [0.662, 1.078, 23.316], [5.746, 8.088, 15.736], [9.39, 5.957, 18.419], [7.111, 1.162, 19.778], [5.524, 2.744, 19.154], [3.142, 9.827, 21.561], [8.391, 9.828, 21.564], [5.91, 8.076, 23.326], [2.262, 10.15, 13.708], [5.659, 9.686, 14.183], [1.567, 9.805, 17.471], [9.021, 5.929, 14.328], [7.311, 9.979, 17.827], [1.796, 6.504, 13.268], [9.739, 8.784, 12.08], [8.265, 7.931, 17.783], [1.674, 8.53, 15.217], [9.446, 0.958, 16.351], [3.784, 6.254, 14.86], [1.663, 6.307, 17.495], [10.298, 2.44, 14.628], [1.05, 4.21, 14.74], [0.468, 6.361, 15.086], [3.075, 8.156, 17.07], [5.973, 3.187, 13.337], [2.489, 4.102, 13.06], [5.603, 1.008, 12.748], [9.667, 2.433, 10.435]]}, "notes_on_the_results": {"known_limit": "Where our DFT code holds a lanthanide's 4f shell in the core, it uses pslibrary's PAW files with an added f projector. That projector was set by agreement with VASP, so a repeat in VASP isn't wholly independent. "}, "run_times": ["melt and quench of 2 cells with the learned potential PET-MAD, 64 runs (164 atoms): 3,601 to 6,739 s each on 4 vCPUs (AMD EPYC).", "r²SCAN relaxation in VASP, 128 runs (164 atoms): 1,107 to 6,938 s each on 16 vCPUs (AMD EPYC, Intel Xeon).", "HSE06 single point in VASP, 4 runs (164 atoms): 1,391 to 2,169 s each on 16 vCPUs (AMD EPYC, Intel Xeon)."]}